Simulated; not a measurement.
{"formula": "Ca2PtSnO6", "space_group": "P2_1/c", "property": "Seebeck coefficient against doping and temperature", "of": {"carriers": "holes"}, "method": {"name": "Boltzmann equation at a constant relaxation time, on HSE06's bands with spin–orbit coupling, as our own script fitted them to its levels and r²SCAN's", "program": "The DFT code and BoltzTraP2 26.3.1", "known_error": "In our only tests with gaps over 1 eV in r²SCAN, on three oxides and TiCoSb, whose gaps reach 2.2 eV, it fell short of all 14 measured coefficients, typically by a third."}, "notes": ["BoltzTraP2 interpolated the bands from 150 k-points that symmetry leaves distinct, and misses further points near the edges by about 1 meV.", "Each mass is that of one parabolic band with as many holes and the same conductivity or Seebeck coefficient.", "The values without an axis are for grains of all orientations side by side. In so low a symmetry the axes are the conductivity's principal ones, which are found anew at each doping and temperature.", "While one sign of carrier conducts, the coefficient depends on how the relaxation time changes with energy, and not on its length. The second set of values has scattering in proportion to the density of states, which in doped crystals missed measurements by more, nearly always falling short, and sometimes had the wrong sign.", "Doping only moves the Fermi level in the static crystal's bands, which is crude at 10²¹ per cm³. Phonon drag and polarons are left out, and whether the crystal can be so doped or so heated isn't calculated.", "The remaining notes are on the crystal's structure and ground state.", "In our tests on compounds of Rh, Ir, Pd, Pt or Au with oxygen or a halogen, the gap in r²SCAN was typically 30 to 50% narrower than HSE06's, which may itself be too wide."], "structure": {"cell": {"a": 5.456, "b": 5.64, "c": 9.451, "beta": 124.56}, "sites": [["Ca", "4e", 0.2319, 0.0589, 0.7487], ["Pt", "2a", 0, 0, 0], ["Sn", "2d", 0.5, 0, 0.5], ["O", "4e", 0.1398, 0.2014, 0.4462], ["O", "4e", 0.245, 0.6999, 0.4441], ["O", "4e", 0.3537, 0.0382, 0.2471]], "relaxed_in": "r²SCAN", "starting_structure": "a calculated one from the Alexandria database"}, "values": {"net_doping_per_cm3": [1e+18, 1e+19, 1e+20, 1e+21], "seebeck_coefficient_microvolt_per_K": {"300 K": [578, 380, 195, 75], "600 K": [685, 487, 294, 125], "900 K": [740, 541, 345, 158]}, "seebeck_coefficient_with_scattering_by_density_of_states_microvolt_per_K": {"300 K": [516, 320, 136, 7], "600 K": [606, 408, 214, 46], "900 K": [664, 466, 270, 86]}, "seebeck_coefficient_by_axis_microvolt_per_K": {"best conducting": {"300 K": [577, 380, 194, 69], "600 K": [680, 483, 289, 119], "900 K": [735, 537, 340, 154]}, "second": {"300 K": [575, 378, 191, 68], "600 K": [678, 480, 286, 126], "900 K": [733, 535, 339, 165]}, "third": {"300 K": [582, 385, 201, 87], "600 K": [700, 502, 308, 132], "900 K": [751, 553, 356, 154]}}, "conductivity_over_relaxation_time_1e18_per_ohm_m_s": {"300 K": [0.014, 0.14, 1.4, 11], "600 K": [0.012, 0.11, 1.1, 9.0], "900 K": [0.0086, 0.085, 0.84, 7.0]}, "conductivity_over_relaxation_time_by_axis_1e18_per_ohm_m_s": {"best conducting": {"300 K": [0.016, 0.16, 1.6, 12], "600 K": [0.013, 0.13, 1.2, 9.6], "900 K": [0.0092, 0.092, 0.9, 7.4]}, "second": {"300 K": [0.015, 0.15, 1.5, 11], "600 K": [0.012, 0.12, 1.1, 8.8], "900 K": [0.0085, 0.085, 0.83, 6.9]}, "third": {"300 K": [0.011, 0.11, 1.1, 10], "600 K": [0.01, 0.1, 0.99, 8.6], "900 K": [0.008, 0.079, 0.78, 6.7]}}, "fermi_level_below_the_valence_band_top_eV": {"300 K": [-0.11, -0.05, 0.02, 0.15], "600 K": [-0.28, -0.16, -0.04, 0.12], "900 K": [-0.49, -0.31, -0.13, 0.07]}, "conductivity_mass_in_electron_masses": {"300 K": [2.0, 2.0, 2.0, 2.5], "600 K": [2.4, 2.5, 2.5, 3.1], "900 K": [3.3, 3.3, 3.4, 4.0]}, "seebeck_mass_in_electron_masses": {"300 K": [1.9, 1.9, 2.0, 2.6], "600 K": [2.2, 2.2, 2.2, 2.4], "900 K": [2.2, 2.2, 2.2, 2.2]}, "highest_power_factor_over_relaxation_time_1e10_W_per_m_K2_s": {"300 K": 6.5, "600 K": 15, "900 K": 18}, "doping_at_that_power_factor_per_cm3": {"300 K": 6e+20, "600 K": 6e+20, "900 K": 7e+20}, "seebeck_coefficient_at_that_power_factor_microvolt_per_K": {"300 K": 92, "600 K": 158, "900 K": 182}, "with_a_coefficient_of_at_least_100_microvolt_per_K": {"highest_power_factor_over_relaxation_time_1e10_W_per_m_K2_s": {"300 K": 6.4}, "doping_at_that_power_factor_per_cm3": {"300 K": 5e+20}, "seebeck_coefficient_at_that_power_factor_microvolt_per_K": {"300 K": 101}}, "gap_of_these_bands_eV": 2.7}, "ground_state": {"method": "r²SCAN", "program": "dft", "energy_above_hull_meV_per_atom": 37, "magnetic_order": "none"}, "notes_on_the_results": {"notes": ["The bands are r²SCAN's, corrected by a fit to HSE06's own levels at 38 k-points. Near the edges the fit misses a point that is left out of it by about 1 meV, on average.", "The bands have a gap of 2.70 eV, against a gap of 1.53 eV in r²SCAN with spin–orbit coupling.", "Within 0.3 eV of their top, the valence bands have maxima at the zone-boundary point k = (0.5, 0.5, −0.5) (one valley), at Γ (one valley, 0.12 eV lower) and at the zone-boundary point k = (0.5, 0.5, −0.5) (one valley, 0.24 eV lower). Here k is in the reciprocal axes of the conventional cell. Valleys with a barrier of under 15 meV between them count as one.", "The highest power factor is sought among the dopings of 10¹⁷ to 10²¹ per cm³ that give the coefficient the carriers' own sign, and leave the Fermi level within 0.5 eV of the gap. At 300 K its coefficient is under 100 μV/K in size, so the carriers' own conduction of heat would leave a poor thermoelectric."]}, "run_times": {"this_property": ["r²SCAN+SOC single point with band energies, 4 runs (20 atoms, 36 k-points): from 17 s (bands at 8 k-points) to 80 s (bands at 75 k-points) on 16 vCPUs (Intel Xeon), summing to 3.4 min.", "Gaussian-process model of a hybrid's correction to the bands, 3 runs: 1 s each on 4 vCPUs (Intel Xeon), summing to 3 s.", "HSE06+SOC single point with band energies, 3 runs (20 atoms, 18 k-points, light settings): from 3.3 min (bands at 9 k-points) to 6.7 min (bands at 12 k-points) on 16 vCPUs (Intel Xeon), summing to 14 min.", "BoltzTraP2, band interpolation and Boltzmann transport (20 atoms, 10 bands, 150 irreducible k-points): 3 s on 4 vCPUs (Intel Xeon).", "BoltzTraP2, band interpolation and search for valleys (20 atoms, 10 bands, 150 irreducible k-points): 2 s on 4 vCPUs (Intel Xeon).", "Together these used 4.7 vCPU-hours."]}}